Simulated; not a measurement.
{"formula": "SrCaCuSi3", "space_group": "Fmmm", "property": "optical response and colour of a metal", "method": {"name": "r²SCAN", "program": "dft", "known_error": "In our tests on 21 metals, its reflectance near 633 nm missed the measured one by 4 percentage points in the median, but by 19 to 28 in copper, TiN and AuAl₂, and in an earlier test by 38 in VN."}, "notes": ["The spectrum is that of independent particles, without local fields or spin–orbit coupling. The free electrons' damping isn't calculated, but taken as 0.1 eV. The transitions between bands are smeared by 0.1 eV, and their lifetimes, which would smooth peaks and dips, are left out.", "A reflectance is a flat surface's at normal incidence, and the colour is that of its mirror reflection in daylight. They and ε are means over polarisations. The film is free-standing and has that mean ε, and the sunlight is AM1.5G. The sphere is far smaller than the wavelength, and a value for a range is a mean over photon energy.", "The lowest plasmon is taken as the first energy at which ε₁ rises through zero with an ε₂ under 2, or under 5 if that zero is sharp. The strongest peak of energy loss can lie far higher. Over 8 eV ε₁ often grazes zero, so the plasmon can be many eV wide, and another zero could have counted. Its energy hasn't been tested against measurement."], "values": {"unscreened_plasma_energy_of_free_electrons_eV": 1.82, "least_unscreened_plasma_energy_over_polarisations_eV": 1.41, "polarisation_of_plasmon_and_onset": "along a", "lowest_plasmon_eV": 13.54, "interband_onset_eV": null, "reflectance_percent": {"450 nm": 43, "550 nm": 40, "633 nm": 40, "650 nm": 40}, "permittivity_at_633_nm": {"ε1": 12, "ε2": 14}, "interband_ε2": {"0.5 eV": 12, "0.75 eV": 16, "1 eV": 19, "1.25 eV": 8.5, "1.5 eV": 8.9, "2 eV": 14, "3 eV": 13, "5 eV": 7.0}, "colour_CIELAB": {"L*": 69, "a*": 1, "b*": -3, "C*": 3}, "sunlight_absorbed_by_an_opaque_piece_percent": 59, "daylight_through_a_10_nm_film_percent": 31, "width_of_hyperbolic_range_eV": 0.0, "absorption_of_a_small_sphere_in_water_um2_per_um3": {"400 to 700 nm": 10, "700 to 1350 nm": 5.7}, "mean_interband_ε2_from_800_to_2500_nm": 13}, "structure": {"cell": {"a": 8.102, "b": 9.012, "c": 14.104}, "sites": [["Sr", "8f", 0.25, 0.25, 0.25], ["Ca", "8h", 0, 0.2442, 0], ["Cu", "8i", 0, 0, 0.3339], ["Si", "8i", 0, 0, 0.1657], ["Si", "16n", 0.245, 0, 0.4174]], "relaxed_in": "r²SCAN", "starting_structure": "a calculated one from the Open Quantum Materials Database"}, "ground_state": {"method": "r²SCAN", "program": "dft", "energy_above_hull_meV_per_atom": 14, "magnetic_order": "none"}, "notes_on_the_results": {"notes": ["The free electrons' plasma energy is 1.82 eV (2.3 along a, 1.4 along b and 1.7 along c). The plasmon is given for light polarised along a, where the crystal conducts best. That polarisation's ε₁ first rises through zero at 0.40 eV, but with an ε₂ of 20 that is too damped to count as a plasmon. The lowest zero that is sharp, or has little loss, is the plasmon at 13.54 eV.", "Up to 8 eV, the mean ε₂ of the transitions between bands has local peaks of 21 at 0.9 eV and 16 at 3.5 eV. For light polarised along a, the ε₂ of the transitions between bands is already over 1 at 0.3 eV, the lowest energy that is looked at, so no onset is given. A clear window, in which it stays under 1 just above the plasmon, is looked for only where the plasmon lies under 5 eV.", "At 633 nm, by axis, ε is 13 + 18i along a, 6.0 + 5.3i along b and 15 + 18i along c. Depending on the polarisation, it reflects 47% along a, 26% along b and 47% along c, a contrast of 21 points.", "Between 0.5 and 5 eV, a small sphere of it in water absorbs with its most prominent peak at 1.16 eV, where its cross-section for each volume is 6.7 μm² per μm³ and ε is 2.0 + 12i for the polarisation that absorbs most. By 5 eV that cross-section has risen further, to 70. The sphere's plasmon needs ε₁ near −3.5 and a small ε₂.", "From 3.53 eV to 5.95 eV, ε₁ is negative for one polarisation and positive for another, and that is the widest of several such stretches. But to count as hyperbolic it has to be larger in size than ε₂ in both, and no such range is 0.05 eV wide. Within that stretch it comes nearest at 4.19 eV, where ε is −3.6 + 11i along a, 3.6 + 9.0i along b and −4.4 + 11i along c.", "The remaining notes are on the crystal's structure and ground state.", "Another structure of this formula, one from OQMD in space group Fmmm too but with its atoms arranged differently, lies 10 meV per atom below the crystal."]}, "run_times": {"this_property": ["r²SCAN single point with independent-particle optics (12 atoms, 243 k-points, 146 bands, k·p interpolation between the k-points): 2.1 min on 4 vCPUs (AMD EPYC)."]}}